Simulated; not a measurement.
{"formula": "Ca2Sb2O7", "space_group": "Fd-3m", "property": "Raman spectrum", "method": {"name": "harmonic modes at Γ, from force constants, Born charges and Raman tensors by perturbation theory in r²SCAN, with Placzek's formula for a powder's areas at 532 nm and 300 K, off resonance", "program": "The DFT code, with our own scripts for the modes, their symmetries and their areas", "known_error": "In our tests on 40 insulators, half of 110 measured Raman lines were met within 1.4%, and nine in ten within 7%."}, "notes": ["Strongest means of largest area. Widths aren't calculated, and a narrow line may stand taller.", "Only a few kinds of bond are examined in naming a mode's motion, so it may also stretch others.", "The values leave out spin–orbit coupling."], "caution": "Some of these results are doubtful; see the notes after them.", "values": {"lines_allowed_by_symmetry": 6, "strongest_line_cm-1": null, "strongest_line_percent_of_area": null, "strongest_line_efficiency_1e-9_per_cm_per_sr": null, "total_efficiency_1e-9_per_cm_per_sr": null, "lines": [{"frequency_cm-1": 309, "symmetry": "T2g", "area_percent_of_strongest": null, "kinetic_energy_and_motion": "O 100%"}, {"frequency_cm-1": 375, "symmetry": "Eg", "area_percent_of_strongest": null, "kinetic_energy_and_motion": "O 100%"}, {"frequency_cm-1": 398, "symmetry": "T2g", "area_percent_of_strongest": null, "kinetic_energy_and_motion": "O 100%"}, {"frequency_cm-1": 486, "symmetry": "T2g", "area_percent_of_strongest": null, "kinetic_energy_and_motion": "O 100%"}, {"frequency_cm-1": 507, "symmetry": "A1g", "area_percent_of_strongest": null, "kinetic_energy_and_motion": "O 100%"}, {"frequency_cm-1": 810, "symmetry": "T2g", "area_percent_of_strongest": null, "kinetic_energy_and_motion": "O 100%; stretches Sb–O"}], "optical_modes_by_where_symmetry_allows_them": {"Raman": "A1g + Eg + 4T2g", "infrared": "7T1u", "neither Raman nor infrared": "3A2u + 3Eu + 2T1g + 4T2u"}, "mean_electronic_permittivity": 3.92}, "structure": {"origin_choice": 2, "cell": {"a": 10.344}, "sites": [["Ca", "16c", 0, 0, 0], ["Sb", "16d", 0.5, 0.5, 0.5], ["O", "8a", 0.125, 0.125, 0.125], ["O", "48f", 0.4271, 0.125, 0.125]], "relaxed_in": "r²SCAN", "starting_structure": "a calculated one from the Materials Project"}, "ground_state": {"method": "r²SCAN", "program": "dft", "energy_above_hull_meV_per_atom": 27, "magnetic_order": "none"}, "notes_on_the_results": {"notes": ["In r²SCAN the least direct gap is only 0.56 eV, under our limit of 0.7 eV, below which a response of third order depends strongly on the gap, and may not be converged. So the lines' areas are unsettled, and nothing that rests on them counts as a value.", "By the unsettled areas, the line of largest area, at 507 cm⁻¹ and of symmetry A1g, has an efficiency of 1363 × 10⁻⁹ per cm and steradian, and 85% of the area of all the lines. Together, they have 1595 × 10⁻⁹ per cm and steradian.", "In the vibration at 507 cm⁻¹, with the largest move of an atom taken as 0.1 Å, the first-order changes of length include +0.04 Å for Sb–O (1.98 Å long) and −0.07 to 0.00 Å for Ca–O (2.24 to 2.59 Å long, and changing most at 2.59).", "For the three strongest lines by the unsettled areas, the sites with at least 15% of the kinetic energy are: O2 (100%) in the A1g line at 507 cm⁻¹; O2 (100%) in the Eg line at 375 cm⁻¹; O1 (63%) and O2 (37%) in the T2g line at 398 cm⁻¹. An element's sites are numbered in the structure's order.", "With a least direct gap of only 0.56 eV in r²SCAN, the Raman strengths are rough, and in our test a gap of 1.2 eV gave ZnO the wrong strongest line. They grow fast as a gap narrows, so any error in the gap shows in them, and a laser of 2.33 eV that is near the real gap, or above it, gives other strengths, by resonance.", "A separate calculation of its harmonic spectrum, by frozen waves, found no imaginary mode at its own wavevectors.", "The remaining notes are on the crystal's structure and ground state.", "The crystal lies 27 meV per atom above another structure of this formula, one from the Materials Project in space group Imma.", "At its size, the gap in r²SCAN is typically 20 to 40% too narrow, by our tests, and can be under half the real one."]}, "run_times": {"this_property": ["r²SCAN DFPT Γ-point phonons, permittivity and Born charges with their ground state (22 atoms, 5×5×5 k-mesh, 7×7×7 k-mesh for the density and further k-points of its own for the field's response): 2.2 min on 16 vCPUs (AMD EPYC).", "r²SCAN DFPT Raman tensors and χ⁽²⁾ with their ground state (22 atoms, 4×4×4 k-mesh, 8×8×8 k-mesh for the density and further k-points of its own for the field's response): 8.6 min on 16 vCPUs (AMD EPYC).", "Together these used 2.9 vCPU-hours."]}}